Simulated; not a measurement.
{"material": "amorphous SiO₂/largely crystalline HfO₂ with an oxide layer of 50% Dy and 50% Li", "family": "dipole layers between amorphous silica and largely crystalline hafnia", "design": {"dopant": "Li", "codopant": "Dy", "share": 50}, "added_cations_1e14_per_cm2": {"Dy": 3.63, "Li": 3.63}, "method": "Learned potentials made this structure. NEP89 quenched the two films, and PET-MAD relaxed them, and then, with every mass set to 25 u, melted the middle of the stack at 5000 K, held it at 3200 K for 4.5 ps, cooled it to 1400 K in 9 ps and then to 100 K, and relaxed it. r²SCAN in our DFT code at 500 eV (PAW, Γ point, dipole correction) then relaxed it for up to 12 steps, towards 0.12 eV/Å. Atoms tagged 0 stayed where the potentials put them, and those tagged 2 moved as one body. The undoped stacks' and crystalline oxides' values were calculated beforehand in our DFT code, with the same PAW files. A threshold shift is the vacuum step of a blank, which is the same stack with a layer of HfO₂, less this stack's. The learned potential is poor for open 4f shells, so it melted Y in place of Dy, and only the DFT relaxation tells the two apart. There Dy is trivalent, with its 4f electrons held in the core, so their levels are left out of the gap.", "check_against_measurements": "This method missed its check: for six elements, differences between mean shifts were 0.32 V off, where 0.25 was allowed and predicting no change gives 0.44. That supports a large change's direction, and not its size. The other quantities are unchecked. Measured with Dy alone, in other stacks: about −0.25 V from a 1 nm cap, of which an unknown share reached the interface (Van Elshocht et al., Journal of Vacuum Science and Technology B 27, 209, 2009). No measured shift was compared for Li.", "limits": "There is no silicon channel, gate metal or fixed charge, and the layer was put at the interface by hand. The potentials have no explicit long-range electrostatics. PET-MAD's energies favour large dipoles more than r²SCAN's do, so it probably exaggerates differences between layers. The slab's free faces can set its gap. The melt's height is fixed by an assumed volume for each oxide, which the added thickness mostly repeats.", "note": "This is one small glass. Its step scatters from glass to glass by 0.6 to 1.2 V, depending on the layer, so only the mean of many is a prediction. A state's shares are as our DFT code divides it among the atoms, and another division would give other shares.", "caution": "Some of these results are doubtful; see the notes after them.", "zero_of_the_shifts": "The blank only adds HfO₂ to HfO₂, which should shift nothing, yet its vacuum step lies 0.26 ± 0.05 V from that of the stack with no layer, for an unknown cause. So the zero of these shifts is unsure by about that much, and those from the blank were mostly more negative than the measured ones.", "threshold_shift_of_all_cells_V": {"mean": -0.614, "standard_error": 0.071, "cells": 128, "mean_from_the_stack_with_no_layer": -0.349}, "r2SCAN": {"vacuum_step_hafnia_less_silica_eV": -0.592, "slab_gap_eV": 3.501, "highest_filled_state_shares": {"Si": 0.0, "O": 0.94, "Hf": 0.04, "Li": 0.01, "Dy": 0.01}, "lowest_empty_state_shares": {"Si": 0.46, "O": 0.53, "Hf": 0.0, "Li": 0.0, "Dy": 0.01}, "threshold_shift_V": -0.813, "largest_force_left_eV_per_angstrom": 0.088, "dopants": {"Dy": {"effective_coordination_number": 5.24, "oxygen_bond_angstrom": 2.253, "share_of_its_oxygens_on_Si": 0.56, "share_of_its_oxygens_on_Hf": 0.5}, "Li": {"effective_coordination_number": 3.67, "oxygen_bond_angstrom": 1.93, "share_of_its_oxygens_on_Si": 0.47, "share_of_its_oxygens_on_Hf": 0.93}}, "Si_O_Si_bridges": 38, "oxygens_on_one_Si": 19, "O_O_bonds": 0}, "structure_from_the_learned_potentials": {"cell_angstrom": [10.5, 10.5, 28.0], "elements": "Si O Si O O Si Si O Si O O O O Si O Si O O O O Si O Si O O Si Si Si O O O O Si O O Si O O O Si O O O Si O Si O O O O O O O Si Si O O O O O O O Si Si Si O Si O O Si O O O Hf O O O Hf Hf O Hf O O O O O O O O O O Hf O O O Hf O O O Hf O O O O O Hf O O O Hf O Hf O Hf Hf O Hf O O O O O Hf Hf O Hf Hf O O O Hf O Hf Hf O O Hf O O O Hf O Hf Hf Li Dy O Li Dy O O Li Dy O O Li O O O Dy", "tags": "0000110001101111111110100001111010101101010011010100110011100000000011001221112122121221222111111121221122212212212212111222111122122112212221111111111111111111", "positions_angstrom": [[4.75, 7.036, 8.558], [2.42, 5.132, 5.812], [0.911, 1.338, 6.077], [9.968, 1.146, 5.308], [6.471, 0.504, 13.258], [7.215, 5.575, 9.254], [4.015, 5.354, 6.19], [6.361, 6.863, 8.768], [9.177, 10.267, 5.741], [10.387, 7.303, 9.926], [4.129, 8.159, 18.046], [8.077, 5.046, 7.911], [2.055, 5.76, 13.327], [4.166, 9.233, 14.977], [6.144, 4.686, 10.172], [9.88, 5.821, 10.476], [2.288, 5.051, 10.612], [10.288, 5.157, 11.926], [3.748, 9.997, 10.936], [1.891, 8.945, 9.399], [1.581, 4.958, 9.134], [4.184, 5.686, 7.799], [3.062, 8.657, 10.516], [8.884, 2.545, 8.023], [4.571, 6.675, 5.402], [6.017, 2.934, 6.165], [1.333, 4.062, 6.406], [7.577, 9.842, 13.056], [10.495, 4.739, 9.429], [5.029, 3.263, 12.201], [2.382, 7.668, 11.642], [9.097, 10.41, 7.381], [0.096, 3.647, 12.652], [2.568, 8.235, 5.421], [2.965, 8.5, 15.869], [8.727, 3.839, 7.05], [8.746, 10.454, 12.121], [5.842, 1.037, 10.04], [7.56, 3.459, 5.96], [8.084, 0.624, 17.94], [10.188, 4.301, 6.413], [2.201, 0.374, 16.228], [1.618, 2.688, 5.571], [0.97, 7.788, 8.774], [1.822, 6.422, 8.517], [9.908, 0.906, 11.473], [4.386, 8.223, 7.498], [0.824, 0.437, 12.007], [6.209, 0.022, 7.417], [9.683, 0.811, 9.831], [0.701, 8.116, 7.239], [10.209, 9.089, 5.221], [6.639, 5.383, 12.818], [2.687, 6.102, 11.86], [6.171, 10.5, 5.787], [0.667, 1.459, 7.677], [8.293, 5.936, 10.387], [4.264, 5.664, 12.048], [4.123, 7.526, 9.927], [5.818, 1.536, 5.326], [7.659, 10.104, 5.211], [1.819, 3.884, 7.927], [4.148, 8.184, 5.875], [5.887, 1.155, 8.527], [1.2, 8.951, 5.935], [4.926, 4.071, 5.773], [9.696, 1.158, 8.267], [5.078, 9.391, 5.286], [9.97, 3.979, 14.142], [5.606, 4.721, 11.738], [1.77, 10.483, 5.947], [5.759, 2.565, 7.736], [1.552, 7.992, 19.08], [4.351, 2.511, 22.364], [0.35, 9.515, 20.776], [7.356, 4.829, 18.362], [4.594, 5.397, 17.842], [10.111, 9.377, 18.901], [7.016, 7.761, 21.262], [4.047, 0.283, 18.357], [4.353, 6.01, 22.363], [3.207, 0.762, 22.786], [6.796, 0.624, 18.956], [5.65, 7.76, 22.734], [3.575, 2.068, 14.591], [0.352, 6.013, 20.776], [5.601, 9.514, 20.778], [9.5, 7.484, 19.033], [0.398, 4.261, 22.731], [8.126, 2.511, 20.973], [8.129, 6.012, 20.971], [0.816, 2.42, 18.578], [2.518, 2.667, 17.589], [2.022, 6.13, 16.847], [1.368, 4.384, 19.139], [0.668, 6.233, 18.42], [10.17, 1.121, 14.934], [7.929, 1.346, 16.521], [8.457, 4.262, 22.784], [3.964, 6.657, 16.472], [5.598, 2.513, 20.777], [3.209, 7.762, 22.785], [6.751, 6.584, 16.281], [0.444, 9.218, 17.151], [0.347, 2.51, 20.773], [9.602, 2.51, 22.361], [3.206, 4.262, 22.789], [9.801, 6.175, 16.926], [5.648, 4.26, 22.733], [9.605, 9.511, 22.364], [5.02, 10.265, 15.956], [9.602, 6.01, 22.361], [0.4, 0.763, 22.733], [6.067, 4.431, 16.782], [1.766, 4.262, 21.26], [2.879, 9.512, 20.974], [9.689, 9.805, 15.596], [5.601, 6.011, 20.776], [8.39, 9.549, 17.517], [6.812, 7.875, 19.096], [5.028, 7.856, 14.761], [8.459, 0.764, 22.788], [4.353, 9.512, 22.363], [7.016, 0.762, 21.263], [4.61, 5.076, 15.293], [6.854, 7.027, 14.051], [2.476, 9.498, 17.696], [1.441, 0.467, 19.079], [2.876, 2.512, 20.975], [2.88, 6.011, 20.974], [3.818, 1.555, 16.526], [5.649, 0.763, 22.735], [1.765, 0.761, 21.259], [9.147, 2.818, 15.646], [0.276, 8.688, 14.515], [8.127, 9.512, 20.98], [1.767, 7.762, 21.26], [9.44, 0.952, 18.766], [8.458, 7.759, 22.788], [0.4, 7.763, 22.732], [7.015, 4.262, 21.26], [5.369, 2.64, 17.236], [5.51, 9.367, 18.693], [7.946, 6.616, 17.892], [5.23, 1.953, 18.987], [3.488, 4.03, 13.747], [1.573, 3.05, 12.941], [6.638, 0.447, 15.228], [0.266, 6.534, 14.807], [9.68, 2.514, 11.891], [6.98, 8.411, 12.606], [3.048, 4.386, 18.086], [1.721, 0.749, 13.936], [10.118, 3.202, 17.246], [7.952, 9.506, 14.643], [8.223, 4.755, 13.756], [7.501, 3.871, 15.402], [3.617, 10.019, 13.684], [8.717, 6.566, 14.251], [4.776, 0.929, 12.125]]}, "structure_after_r2SCAN": {"cell_angstrom": [10.5, 10.5, 28.0], "elements": "Si O Si O O Si Si O Si O O O O Si O Si O O O O Si O Si O O Si Si Si O O O O Si O O Si O O O Si O O O Si O Si O O O O O O O Si Si O O O O O O O Si Si Si O Si O O Si O O O Hf O O O Hf Hf O Hf O O O O O O O O O O Hf O O O Hf O O O Hf O O O O O Hf O O O Hf O Hf O Hf Hf O Hf O O O O O Hf Hf O Hf Hf O O O Hf O Hf Hf O O Hf O O O Hf O Hf Hf Li Dy O Li Dy O O Li Dy O O Li O O O Dy", "tags": "0000110001101111111110100001111010101101010011010100110011100000000011001221112122121221222111111121221122212212212212111222111122122112212221111111111111111111", "positions_angstrom": [[4.75, 7.036, 8.558], [2.42, 5.132, 5.812], [0.911, 1.338, 6.077], [9.968, 1.146, 5.308], [6.533, 0.363, 13.096], [7.22, 5.574, 9.226], [4.015, 5.354, 6.19], [6.361, 6.863, 8.768], [9.177, 10.267, 5.741], [10.391, 7.288, 9.917], [4.166, 8.009, 17.728], [8.077, 5.046, 7.911], [2.112, 5.66, 13.215], [4.182, 9.011, 14.723], [6.157, 4.632, 10.061], [9.875, 5.801, 10.433], [2.31, 5.026, 10.557], [10.315, 5.051, 11.83], [3.757, 10.033, 10.806], [1.886, 8.948, 9.382], [1.579, 4.97, 9.103], [4.184, 5.686, 7.799], [3.066, 8.67, 10.485], [8.884, 2.545, 8.023], [4.571, 6.675, 5.402], [6.017, 2.934, 6.165], [1.333, 4.062, 6.406], [7.564, 9.657, 12.805], [10.486, 4.756, 9.352], [5.045, 3.209, 12.04], [2.408, 7.652, 11.608], [9.097, 10.41, 7.381], [0.137, 3.536, 12.519], [2.568, 8.235, 5.421], [2.954, 8.303, 15.58], [8.727, 3.839, 7.05], [8.818, 10.303, 12.038], [5.903, 1.047, 10.04], [7.56, 3.459, 5.96], [8.113, 0.446, 17.584], [10.188, 4.301, 6.413], [2.28, 0.203, 15.904], [1.618, 2.688, 5.571], [0.97, 7.788, 8.774], [1.83, 6.432, 8.5], [9.932, 0.793, 11.392], [4.386, 8.223, 7.498], [0.873, 0.303, 11.794], [6.209, 0.022, 7.417], [9.639, 0.747, 9.788], [0.701, 8.116, 7.239], [10.209, 9.089, 5.221], [6.694, 5.283, 12.674], [2.746, 6.086, 11.779], [6.171, 10.5, 5.787], [0.667, 1.459, 7.677], [8.292, 5.929, 10.366], [4.313, 5.622, 11.932], [4.12, 7.522, 9.919], [5.818, 1.536, 5.326], [7.659, 10.104, 5.211], [1.819, 3.884, 7.927], [4.148, 8.184, 5.875], [5.887, 1.155, 8.527], [1.2, 8.951, 5.935], [4.926, 4.071, 5.773], [9.696, 1.158, 8.267], [5.078, 9.391, 5.286], [10.065, 3.887, 14.012], [5.638, 4.664, 11.621], [1.77, 10.483, 5.947], [5.759, 2.565, 7.736], [1.587, 7.838, 18.694], [4.415, 2.36, 21.972], [0.414, 9.364, 20.383], [7.382, 4.64, 18.085], [4.616, 5.238, 17.556], [10.125, 9.211, 18.549], [7.081, 7.61, 20.869], [4.092, 0.147, 18.034], [4.417, 5.859, 21.97], [3.272, 0.611, 22.393], [6.841, 0.484, 18.599], [5.714, 7.609, 22.341], [3.714, 1.842, 14.216], [0.417, 5.862, 20.383], [5.665, 9.363, 20.385], [9.54, 7.328, 18.705], [0.462, 4.11, 22.338], [8.191, 2.36, 20.58], [8.193, 5.861, 20.578], [0.864, 2.261, 18.198], [2.536, 2.529, 17.136], [2.035, 5.922, 16.523], [1.423, 4.205, 18.761], [0.699, 6.059, 18.108], [10.207, 0.911, 14.644], [7.927, 1.124, 16.148], [8.521, 4.11, 22.391], [3.969, 6.47, 16.183], [5.662, 2.362, 20.384], [3.273, 7.611, 22.392], [6.821, 6.413, 15.99], [0.464, 9.092, 16.796], [0.412, 2.359, 20.38], [9.666, 2.359, 21.968], [3.27, 4.111, 22.396], [9.828, 5.98, 16.642], [5.712, 4.109, 22.34], [9.669, 9.359, 21.971], [5.072, 10.01, 15.722], [9.666, 5.859, 21.968], [0.465, 0.611, 22.34], [6.097, 4.261, 16.491], [1.83, 4.111, 20.867], [2.943, 9.361, 20.581], [9.7, 9.588, 15.257], [5.665, 5.86, 20.384], [8.386, 9.359, 17.182], [6.855, 7.721, 18.731], [5.04, 7.641, 14.505], [8.523, 0.612, 22.395], [4.417, 9.361, 21.97], [7.08, 0.61, 20.87], [4.64, 4.877, 15.045], [6.961, 6.981, 13.827], [2.515, 9.35, 17.396], [1.492, 0.319, 18.696], [2.94, 2.361, 20.582], [2.944, 5.859, 20.581], [3.894, 1.378, 16.209], [5.713, 0.612, 22.342], [1.829, 0.61, 20.866], [9.158, 2.604, 15.346], [0.295, 8.497, 14.193], [8.192, 9.361, 20.587], [1.832, 7.61, 20.867], [9.479, 0.779, 18.382], [8.523, 7.608, 22.395], [0.464, 7.612, 22.339], [7.079, 4.11, 20.867], [5.423, 2.464, 16.922], [5.585, 9.211, 18.273], [7.991, 6.423, 17.601], [5.258, 1.779, 18.655], [3.505, 3.884, 13.523], [1.606, 2.91, 12.752], [6.665, 0.184, 14.994], [0.34, 6.341, 14.585], [9.686, 2.39, 11.829], [6.947, 8.284, 12.256], [3.045, 4.232, 17.69], [1.784, 0.59, 13.699], [10.095, 3.028, 16.941], [7.905, 9.162, 14.373], [8.259, 4.647, 13.598], [7.53, 3.673, 15.122], [3.659, 9.823, 13.449], [8.794, 6.436, 13.988], [4.796, 0.901, 12.08]]}, "notes_on_the_results": {"known_limit": "Where our DFT code holds a lanthanide's 4f shell in the core, it uses pslibrary's PAW files with an added f projector. That projector was set by agreement with VASP, so a repeat in VASP isn't wholly independent. "}, "run_times": ["melt and quench of 2 cells with the learned potential PET-MAD, 64 runs (160 atoms): 2,082 to 7,195 s each on 4 vCPUs (AMD EPYC, Intel Xeon).", "r²SCAN relaxation in our DFT code, 128 runs (160 atoms): 103 to 866 s each on 16 vCPUs (AMD EPYC, Intel Xeon).", "HSE06 single point in our DFT code, 4 runs (160 atoms): 633 to 886 s each on 16 vCPUs (AMD EPYC, Intel Xeon)."]}